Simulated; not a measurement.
{"formula": "C14H20O2", "space_group": "P-1", "property": "band gap under pressure", "method": {"name": "r²SCAN+rVV10, from cells of slightly less and more volume with the shape and atoms relaxed, at 0 K", "program": "dft", "known_error": "In our tests of r²SCAN on nine mostly stiff crystals without moments, the gap's dE/d ln V was on average 1.0 eV from the measured one and its dE/dP 7 meV per GPa, though a soft crystal's error per GPa can be many times that."}, "notes": ["The remaining notes are on the crystal's structure and ground state.", "In a crystal of molecules, the gap in r²SCAN+rVV10 was typically 35 to 45% narrower than by G₀W₀ in our tests."], "caution": "Some of these results are doubtful; see the notes after them.", "values": {"gap_slope_with_pressure_meV_per_GPa": null, "gap_slope_with_log_volume_eV": null, "least_direct_gap_slope_with_log_volume_eV": null, "hydrostatic_bulk_modulus_GPa": null}, "structure": {"cell": {"a": 4.756, "b": 11.831, "c": 11.608, "alpha": 67.81, "beta": 78.7, "gamma": 87.55}, "sites": [["C", "2i", 0.0322, 0.285, 0.3736], ["C", "2i", 0.0225, 0.5037, 0.7535], ["C", "2i", 0.0864, 0.4086, 0.3452], ["C", "2i", 0.1278, 0.7498, 0.6959], ["C", "2i", 0.1796, 0.5395, 0.8234], ["C", "2i", 0.2069, 0.9419, 0.2906], ["C", "2i", 0.2188, 0.8543, 0.1217], ["C", "2i", 0.2353, 0.6629, 0.796], ["C", "2i", 0.2243, 0.7644, 0.9542], ["C", "2i", 0.2605, 0.4488, 0.4156], ["C", "2i", 0.3725, 0.9645, 0.3798], ["C", "2i", 0.3864, 0.8811, 0.2079], ["C", "2i", 0.3936, 0.7914, 0.04], ["C", "2i", 0.4031, 0.7009, 0.8729], ["H", "2i", 0.0176, 0.592, 0.2263], ["H", "2i", 0.1172, 0.2169, 0.45], ["H", "2i", 0.0139, 0.8845, 0.3444], ["H", "2i", 0.0277, 0.7973, 0.1799], ["H", "2i", 0.1316, 1.0287, 0.2295], ["H", "2i", 0.0329, 0.7077, 1.0115], ["H", "2i", 0.1389, 0.9399, 0.0603], ["H", "2i", 0.1459, 0.8499, 0.8923], ["H", "2i", 0.1698, 0.8461, 0.6721], ["H", "2i", 0.2638, 0.471, 0.9001], ["H", "2i", 0.2453, 1.0101, 0.4378], ["H", "2i", 0.4151, 0.1517, 0.0181], ["H", "2i", 0.4182, 0.2373, 0.1902], ["H", "2i", 0.4915, 0.3957, 0.5429], ["H", "2i", 0.5012, 0.3797, 0.0659], ["H", "2i", 0.4434, 0.8786, 0.4436], ["H", "2i", 0.4242, 0.0603, 0.8495], ["H", "2i", 0.5279, 0.2942, 0.8979], ["H", "2i", 0.5638, 0.0222, 0.3257], ["H", "2i", 0.5327, 0.2044, 0.7314], ["O", "2i", 0.3049, 0.5582, 0.3919], ["O", "2i", 0.3646, 0.3603, 0.5031]], "relaxed_in": "r²SCAN+rVV10", "starting_structure": "a measured one from the Crystallography Open Database"}, "ground_state": {"method": "r²SCAN+rVV10", "program": "dft", "energy_above_hull_meV_per_atom": 87, "band_gap_eV": 3.67, "magnetic_order": "none"}, "notes_on_the_results": {"notes": ["Under pressure the structure rearranges, with atoms moving by up to 0.13 Å, so the numbers that follow may be far off, and don't count as results. With 2% less and more volume (steps of 0.02 in ln V), and the shape and atoms relaxed, the pressure changes by +0.21 and −0.19 GPa, which is a bulk modulus of 10.0 GPa. Each 1% of volume changes a by 0.08%, b by 0.34% and c by 0.37%, and the angles too. The r²SCAN+rVV10 gap changes by −38 meV when squeezed and by +38 meV when stretched, so dE/d ln V is 1.92 eV and dE/dP is −191.6 meV per GPa. The gap stays direct, so the least direct gap has nearly the same slope.", "Its elastic constants didn't settle whether the structure is mechanically stable, and these results are for it with its symmetry kept.", "The remaining notes are on the crystal's structure and ground state.", "Its volume ends 10% smaller than in the measured structure from which it began. The calculation leaves out thermal and zero-point expansion."]}, "run_times": {"this_property": ["r²SCAN+rVV10 relaxation in a fixed cell, 11 runs (72 atoms, 72 k-points): from 32 s (7 steps) to 3.1 min (9 steps) on 16 vCPUs, summing to 19 min.", "r²SCAN+rVV10 single point with band energies, 3 runs (72 atoms): from 8 s (20 k-points, bands at 35 k-points) to 40 s (20 k-points, bands at 50 k-points) on 16 vCPUs, summing to 78 s.", "Together these used 5.5 vCPU-hours."]}}